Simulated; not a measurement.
{"formula": "RhIr8", "space_group": "I4/mmm", "property": "Mössbauer parameters", "of": {"nucleus": "193Ir"}, "method": {"name": "r²SCAN", "program": "dft", "known_error": "These runs use's own PAW data, which differ from the ground state's."}, "notes": ["Spin–orbit coupling is left out, which can move the gradients at and beside Ir. In our tests it moved some heavy elements' by next to nothing, and Bi's in Bi₂Se₃ by over half.", "Where the asymmetry is near 1, the signs and Vzz's axis say little."], "caution": "Some of these results are doubtful; see the notes after them.", "values": {"sites": {"Ir1": {"isomer_shift_mm_per_s": 0.13, "quadrupole_splitting_mm_per_s": 0.17, "Vzz_1e21_V_per_m2": 0.98, "asymmetry": 0.99}, "Ir2": {"isomer_shift_mm_per_s": 0.12, "quadrupole_splitting_mm_per_s": 0.21, "Vzz_1e21_V_per_m2": 1.34, "asymmetry": 0.01, "Vzz_axis": "at right angles to c (along its bonds to Ir and Rh)"}}, "mean_isomer_shift_mm_per_s": 0.13}, "structure": {"cell": {"a": 8.144, "c": 3.839}, "sites": [["Rh", "2a", 0, 0, 0], ["Ir", "8h", 0.3324, 0.3324, 0], ["Ir", "8i", 0.3339, 0, 0]], "relaxed_in": "r²SCAN", "starting_structure": "a calculated one from the Alexandria database"}, "ground_state": {"method": "r²SCAN", "program": "dft", "energy_above_hull_meV_per_atom": 0, "magnetic_order": "none"}, "notes_on_the_results": {"notes": ["The parameters are for atoms at rest. Velocities are for the γ ray of 73 keV. The splitting has the sign of eQVzz, for the ground level's tabulated quadrupole moment Q of +751 mb (Stone, IAEA, INDC(NDS)-0833, 2021). A site's number counts its element's sites in the structure's order.", "At Ir1, a coarser mesh of k-points changes the quadrupole splitting by 0.02 mm/s.", "At Ir1 the asymmetry is so near 1 that the quadrupole splitting and Vzz have no sign.", "At Ir2, a coarser mesh of k-points changes the quadrupole splitting by 0.01 mm/s.", "By Löwdin's projections in the DFT code, Ir1's d orbitals hold 7.85 electrons, and dxy + dx²−y² − (dxz + dyz)/2 − dz² is 0.00, with z along the axis of Vzz; Ir2's d orbitals hold 7.85 electrons, and dxy + dx²−y² − (dxz + dyz)/2 − dz² is 0.00, with z along the axis of Vzz. These counts move charge from anions to cations, so they compare only between sites with like neighbours, and to about 0.03 electron. A positive imbalance makes Vzz more positive, but uneven p orbitals, which aren't counted, often outweigh it.", "The isomer shift is against Ir metal, from the density at the nucleus by a straight line that is fitted to the measured shifts of 7 sites. So few sites make the known error itself unsure, and five of them are complex ions, which we calculated in salts of our own choice."]}, "run_times": {"this_property": ["r²SCAN single point with electric field gradients (9 atoms, 3,000 k-points): 2.0 min on 4 vCPUs (Intel Xeon).", "r²SCAN single point with electric field gradients on a coarser k-mesh as a check (9 atoms, 1,536 k-points): 32 s on 4 vCPUs (Intel Xeon).", "r²SCAN single point (9 atoms, 648 k-points): 25 s on 4 vCPUs (AMD EPYC).", "Together these used 12 vCPU-minutes."]}}